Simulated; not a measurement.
{"material": "amorphous SiO₂/largely crystalline HfO₂ with an oxide layer of 50% In and 50% Nb, at 10.9×10¹⁴ cations/cm²", "family": "thinner and thicker dipole layers between amorphous silica and largely crystalline hafnia", "design": {"dopant": "Nb", "codopant": "In", "share": 50, "cations": 12}, "added_cations_1e14_per_cm2": {"In": 5.44, "Nb": 5.44}, "method": "Learned potentials made this structure. NEP89 quenched the two films, and PET-MAD relaxed them, and then, with every mass set to 25 u, melted the middle of the stack at 5000 K, held it at 3200 K for 4.5 ps, cooled it to 1400 K in 9 ps and then to 100 K, and relaxed it. r²SCAN at 500 eV (PAW, Γ point, dipole correction) then relaxed it for up to 12 steps, towards 0.12 eV/Å. Atoms tagged 0 stayed where the potentials put them, and those tagged 2 moved as one body. The undoped stacks' and crystalline oxides' values were calculated beforehand in the DFT code, with the same PAW files. A threshold shift is the vacuum step of a blank, which is the same stack with a layer of HfO₂, less this stack's. The blank's layer has as many cations as this one. What HSE06 adds to the blank is taken from a blank with eight. No cell was tested for whether bonds still join the silica to the hafnia.", "check_against_measurements": "At this dose the method failed its check. With La, Al and Y, mean shifts from the blank were 0.37 V off, where predicting no shift gives 0.29, though the three came out in the measured order. From the stack with no layer, which wasn't the check's zero, they were 0.20 V off. The measured values were interpolated or scaled from other doses, and the other elements and quantities are unchecked at this one. No measured shift was compared for In. No measured shift was compared for Nb.", "limits": "There is no silicon channel, gate metal or fixed charge, and the layer was put at the interface by hand. The potentials have no explicit long-range electrostatics. PET-MAD's energies favour large dipoles more than r²SCAN's do, so it probably exaggerates differences between layers. The slab's free faces can set its gap. The melt's height is fixed by an assumed volume for each oxide, which the added thickness mostly repeats.", "note": "This is one small glass. Its step scatters from glass to glass by 0.6 to 1.2 V, depending on the layer, so only the mean of many is a prediction. A state's shares are as the DFT code divides it among the atoms, and another division would give other shares.", "zero_of_the_shifts": "The blank only adds HfO₂ to HfO₂, which should shift nothing, yet its vacuum step lies 0.41 ± 0.05 V from that of the stack with no layer, for an unknown cause. So the zero of these shifts is unsure by about that much, and those from the blank were mostly more negative than the measured ones. This layer's mean shift is negative from the blank and positive from the stack with no layer, so the calculation doesn't show which way it moves a threshold.", "threshold_shift_of_all_cells_V": {"mean": -0.185, "standard_error": 0.071, "cells": 127, "mean_from_the_stack_with_no_layer": 0.226}, "r2SCAN": {"vacuum_step_hafnia_less_silica_eV": -2.344, "slab_gap_eV": 2.534, "highest_filled_state_shares": {"Si": 0.02, "O": 0.95, "Hf": 0.0, "Nb": 0.01, "In": 0.02}, "lowest_empty_state_shares": {"Si": 0.0, "O": 0.32, "Hf": 0.06, "Nb": 0.62, "In": 0.0}, "threshold_shift_V": 0.35, "largest_force_left_eV_per_angstrom": 0.095, "dopants": {"In": {"effective_coordination_number": 4.91, "oxygen_bond_angstrom": 2.133, "share_of_its_oxygens_on_Si": 0.27, "share_of_its_oxygens_on_Hf": 0.32}, "Nb": {"effective_coordination_number": 5.26, "oxygen_bond_angstrom": 1.958, "share_of_its_oxygens_on_Si": 0.14, "share_of_its_oxygens_on_Hf": 0.61}}, "Si_O_Si_bridges": 42, "oxygens_on_one_Si": 12, "O_O_bonds": 0}, "structure_from_the_learned_potentials": {"cell_angstrom": [10.5, 10.5, 31.0], "elements": "Si Si Si O O Si O Si O O O O O Si O Si O Si O O O Si O O Si O O O O O Si Si Si O Si Si O Si O O O O Si O Si O O O O O Si Si O O O Si Si O O O Si O O Si O O O O O O O O O O Hf O Hf Hf Hf O O Hf O O O O O O Hf Hf O Hf Hf O O Hf Hf O O Hf Hf Hf O O O Hf O Hf O Hf Hf O O O O O Hf O O Hf O O O O O O O O O O Hf O O O O O Hf O O Hf O O O Hf O O O O O Nb O O O In O O In Nb O Nb O O O O O O Nb Nb O In Nb O O O In O In In O O", "tags": "011111111000010101011101111100100011001111100111110000000001000010010111211122221121122112212122121221212111221211121122111121211211222121222221111111111111111111111111111111111111", "positions_angstrom": [[6.223, 4.49, 6.596], [5.719, 4.401, 9.621], [8.191, 2.78, 10.71], [6.879, 2.668, 14.263], [9.078, 4.556, 14.728], [2.802, 5.584, 9.455], [1.368, 4.805, 9.102], [9.973, 7.302, 12.442], [1.002, 5.591, 14.574], [4.187, 0.811, 5.945], [7.568, 8.087, 6.047], [6.368, 3.982, 8.124], [7.666, 4.291, 5.848], [4.473, 8.879, 13.89], [9.73, 7.758, 7.528], [5.292, 9.726, 11.101], [4.166, 2.169, 8.139], [8.147, 1.789, 13.737], [9.373, 4.705, 7.782], [9.373, 1.713, 14.925], [2.902, 9.247, 13.862], [1.565, 9.285, 12.985], [4.89, 8.663, 6.4], [5.28, 1.612, 16.166], [5.873, 2.959, 15.468], [6.023, 5.939, 10.053], [5.138, 9.643, 12.668], [6.846, 9.913, 10.761], [3.679, 10.112, 8.239], [10.27, 10.38, 7.256], [7.438, 0.061, 9.41], [9.988, 9.17, 8.27], [6.169, 7.696, 6.856], [6.127, 0.39, 8.421], [5.236, 7.203, 9.409], [10.438, 4.754, 13.731], [9.416, 6.224, 5.498], [9.2, 7.764, 5.993], [9.503, 3.585, 10.098], [3.903, 6.583, 8.625], [8.718, 7.968, 13.181], [10.274, 7.79, 10.892], [1.254, 8.222, 10.315], [8.571, 9.499, 8.947], [10.389, 3.931, 8.795], [4.763, 8.331, 10.459], [8.164, 1.453, 9.78], [6.694, 3.489, 10.584], [2.166, 6.862, 10.321], [4.724, 7.295, 13.99], [9.216, 4.729, 6.152], [3.746, 9.859, 6.619], [6.428, 7.874, 8.479], [5.076, 3.48, 5.99], [2.205, 9.547, 6.078], [0.645, 10.102, 5.922], [0.906, 2.618, 6.253], [0.977, 9.071, 8.89], [0.717, 1.18, 5.45], [4.008, 4.418, 9.825], [3.995, 2.358, 6.519], [5.842, 6.102, 6.558], [2.51, 2.918, 6.127], [4.596, 0.791, 8.902], [4.508, 0.559, 10.5], [0.59, 2.769, 7.873], [10.373, 3.712, 5.576], [1.89, 9.301, 11.383], [10.183, 8.895, 5.227], [5.015, 9.63, 15.224], [3.051, 6.133, 16.508], [4.715, 0.262, 18.242], [9.723, 4.806, 23.95], [3.29, 8.567, 19.712], [8.044, 5.019, 20.412], [3.89, 2.791, 18.076], [0.974, 0.671, 24.244], [6.223, 8.579, 25.34], [2.719, 3.332, 25.343], [6.223, 10.053, 23.951], [2.736, 0.825, 20.184], [9.668, 2.366, 21.688], [6.222, 2.08, 23.758], [1.253, 7.323, 17.947], [4.465, 8.744, 21.922], [4.471, 2.036, 25.716], [0.973, 2.041, 25.716], [0.967, 3.562, 21.909], [6.152, 2.423, 21.701], [9.722, 3.334, 25.343], [2.724, 10.056, 23.957], [9.819, 7.681, 21.589], [6.22, 3.331, 25.342], [7.658, 8.104, 18.094], [0.973, 7.289, 25.716], [9.726, 8.584, 25.345], [4.493, 10.181, 20.366], [2.723, 2.083, 23.757], [4.453, 0.928, 22.101], [4.472, 0.669, 24.242], [4.47, 5.917, 24.236], [7.939, 10.355, 20.212], [6.226, 7.329, 23.754], [4.468, 6.167, 21.978], [7.968, 2.036, 25.714], [5.889, 2.026, 18.237], [0.973, 6.201, 22.089], [2.695, 2.221, 21.691], [7.974, 7.286, 25.709], [0.972, 5.922, 24.24], [6.318, 7.742, 21.671], [0.969, 4.483, 25.769], [9.752, 3.831, 20.194], [9.597, 1.108, 20.171], [9.818, 6.275, 20.147], [4.471, 4.477, 25.764], [4.772, 6.09, 15.526], [0.928, 1.043, 22.108], [9.729, 2.085, 23.759], [2.723, 8.581, 25.343], [2.935, 9.09, 17.122], [6.227, 9.109, 20.121], [6.767, 3.364, 16.81], [7.893, 0.961, 22.043], [7.971, 4.478, 25.765], [8.028, 6.252, 22.1], [9.725, 10.056, 23.956], [8.125, 8.798, 21.703], [1.597, 3.317, 16.286], [6.222, 4.803, 23.951], [2.781, 7.583, 21.604], [2.522, 6.162, 20.125], [4.474, 7.284, 25.709], [2.721, 7.333, 23.756], [9.733, 7.335, 23.757], [1.121, 4.554, 18.492], [7.971, 5.918, 24.238], [1.092, 8.735, 21.509], [2.719, 4.805, 23.954], [7.972, 0.667, 24.243], [4.475, 9.726, 25.768], [7.971, 9.728, 25.768], [0.975, 9.731, 25.773], [4.347, 4.888, 20.371], [9.378, 3.337, 17.226], [7.74, 5.271, 18.407], [2.56, 0.974, 15.679], [6.684, 5.942, 16.276], [0.747, 7.931, 13.292], [8.425, 4.7, 16.508], [9.684, 9.715, 16.377], [0.904, 1.318, 18.183], [6.051, 3.673, 19.876], [0.856, 10.423, 20.137], [5.012, 7.628, 17.06], [0.564, 3.348, 13.253], [9.392, 1.215, 17.128], [6.445, 6.772, 18.105], [4.858, 4.14, 15.084], [0.902, 4.892, 20.492], [6.087, 1.129, 20.16], [7.876, 3.518, 21.818], [0.628, 0.011, 13.532], [6.431, 6.406, 20.162], [7.755, 0.255, 13.6], [9.97, 5.681, 12.467], [2.03, 2.851, 18.008], [3.138, 7.423, 18.09], [2.616, 3.636, 20.132], [9.758, 8.114, 17.753], [3.929, 0.034, 16.443], [7.676, 0.899, 18.27], [9.554, 6.241, 16.786], [4.536, 5.963, 18.661], [1.026, 1.893, 14.548], [9.722, 9.101, 19.651], [9.229, 9.582, 14.316], [1.053, 5.524, 16.552], [8.491, 2.464, 12.276], [4.417, 3.456, 21.907]]}, "structure_after_r2SCAN": {"cell_angstrom": [10.5, 10.5, 31.0], "elements": "Si Si Si O O Si O Si O O O O O Si O Si O Si O O O Si O O Si O O O O O Si Si Si O Si Si O Si O O O O Si O Si O O O O O Si Si O O O Si Si O O O Si O O Si O O O O O O O O O O Hf O Hf Hf Hf O O Hf O O O O O O Hf Hf O Hf Hf O O Hf Hf O O Hf Hf Hf O O O Hf O Hf O Hf Hf O O O O O Hf O O Hf O O O O O O O O O O Hf O O O O O Hf O O Hf O O O Hf O O O O O Nb O O O In O O In Nb O Nb O O O O O O Nb Nb O In Nb O O O In O In In O O", "tags": "011111111000010101011101111100100011001111100111110000000001000010010111211122221121122112212122121221212111221211121122111121211211222121222221111111111111111111111111111111111111", "positions_angstrom": [[6.223, 4.49, 6.596], [5.703, 4.408, 9.608], [8.163, 2.786, 10.676], [6.724, 2.732, 14.191], [8.881, 4.636, 14.649], [2.792, 5.59, 9.457], [1.359, 4.813, 9.105], [9.834, 7.363, 12.365], [0.793, 5.685, 14.496], [4.187, 0.811, 5.945], [7.568, 8.087, 6.047], [6.368, 3.982, 8.124], [7.666, 4.291, 5.848], [4.334, 8.953, 13.844], [9.73, 7.758, 7.528], [5.274, 9.737, 11.081], [4.166, 2.169, 8.139], [7.993, 1.833, 13.694], [9.373, 4.705, 7.782], [9.221, 1.804, 14.87], [2.759, 9.334, 13.876], [1.434, 9.338, 12.963], [4.89, 8.663, 6.4], [5.049, 1.717, 16.051], [5.659, 3.047, 15.338], [6.012, 5.941, 10.052], [5.03, 9.701, 12.641], [6.833, 9.92, 10.766], [3.679, 10.112, 8.239], [10.27, 10.38, 7.256], [7.434, 0.056, 9.405], [9.988, 9.17, 8.27], [6.169, 7.696, 6.856], [6.127, 0.39, 8.421], [5.231, 7.206, 9.402], [10.24, 4.832, 13.654], [9.416, 6.224, 5.498], [9.2, 7.764, 5.993], [9.494, 3.576, 10.094], [3.889, 6.593, 8.63], [8.563, 8.036, 13.068], [10.233, 7.818, 10.839], [1.236, 8.218, 10.301], [8.571, 9.499, 8.947], [10.389, 3.931, 8.795], [4.756, 8.334, 10.454], [8.155, 1.451, 9.769], [6.669, 3.488, 10.566], [2.147, 6.862, 10.334], [4.539, 7.363, 13.906], [9.216, 4.729, 6.152], [3.746, 9.859, 6.619], [6.428, 7.874, 8.479], [5.076, 3.48, 5.99], [2.205, 9.547, 6.078], [0.645, 10.102, 5.922], [0.906, 2.618, 6.253], [0.977, 9.071, 8.89], [0.717, 1.18, 5.45], [3.995, 4.427, 9.822], [3.995, 2.358, 6.519], [5.842, 6.102, 6.558], [2.51, 2.918, 6.127], [4.596, 0.791, 8.902], [4.499, 0.576, 10.494], [0.59, 2.769, 7.873], [10.373, 3.712, 5.576], [1.84, 9.296, 11.389], [10.183, 8.895, 5.227], [4.885, 9.701, 15.178], [2.804, 6.199, 16.447], [4.428, 0.399, 18.124], [9.415, 5.043, 23.844], [3.01, 8.716, 19.594], [7.741, 5.202, 20.316], [3.643, 2.948, 17.984], [0.666, 0.908, 24.138], [5.915, 8.816, 25.234], [2.411, 3.57, 25.237], [5.915, 10.29, 23.845], [2.445, 1.021, 20.067], [9.354, 2.562, 21.58], [5.914, 2.318, 23.652], [0.983, 7.44, 17.846], [4.149, 8.956, 21.818], [4.163, 2.273, 25.61], [0.665, 2.278, 25.61], [0.678, 3.77, 21.802], [5.852, 2.612, 21.583], [9.414, 3.572, 25.237], [2.416, 10.293, 23.851], [9.509, 7.877, 21.47], [5.912, 3.568, 25.236], [7.367, 8.256, 17.981], [0.665, 7.526, 25.61], [9.418, 8.82, 25.239], [4.188, 10.357, 20.25], [2.415, 2.32, 23.651], [4.157, 1.138, 21.99], [4.164, 0.906, 24.136], [4.162, 6.154, 24.13], [7.627, 10.532, 20.107], [5.918, 7.566, 23.648], [4.186, 6.386, 21.866], [7.66, 2.273, 25.608], [5.618, 2.167, 18.116], [0.657, 6.408, 21.98], [2.406, 2.406, 21.585], [7.666, 7.523, 25.603], [0.664, 6.159, 24.134], [6.009, 7.934, 21.557], [0.661, 4.72, 25.663], [9.442, 4.009, 20.099], [9.284, 1.283, 20.083], [9.524, 6.462, 20.023], [4.163, 4.714, 25.658], [4.52, 6.147, 15.421], [0.63, 1.25, 21.999], [9.421, 2.322, 23.653], [2.415, 8.818, 25.237], [2.694, 9.194, 16.988], [5.922, 9.285, 20.015], [6.498, 3.49, 16.706], [7.574, 1.17, 21.939], [7.663, 4.716, 25.659], [7.744, 6.463, 21.998], [9.417, 10.293, 23.85], [7.817, 9.0, 21.6], [1.33, 3.419, 16.246], [5.914, 5.04, 23.845], [2.479, 7.778, 21.487], [2.236, 6.306, 20.053], [4.166, 7.521, 25.603], [2.413, 7.57, 23.65], [9.425, 7.572, 23.651], [0.845, 4.673, 18.412], [7.663, 6.155, 24.132], [0.797, 8.932, 21.384], [2.411, 5.042, 23.848], [7.664, 0.904, 24.137], [4.167, 9.963, 25.662], [7.663, 9.965, 25.662], [0.667, 9.968, 25.667], [4.039, 5.062, 20.285], [9.084, 3.443, 17.15], [7.469, 5.419, 18.303], [2.359, 1.116, 15.614], [6.424, 6.039, 16.167], [0.577, 8.005, 13.271], [8.166, 4.816, 16.407], [9.458, 9.804, 16.313], [0.62, 1.421, 18.109], [5.762, 3.859, 19.794], [0.553, 10.609, 20.013], [4.753, 7.722, 16.912], [0.398, 3.445, 13.173], [9.139, 1.316, 17.032], [6.172, 6.908, 17.994], [4.645, 4.214, 14.916], [0.597, 5.072, 20.379], [5.785, 1.3, 20.045], [7.569, 3.72, 21.73], [0.483, 0.07, 13.469], [6.174, 6.598, 20.057], [7.58, 0.299, 13.619], [9.78, 5.746, 12.386], [1.78, 2.953, 17.951], [2.867, 7.566, 17.958], [2.329, 3.786, 20.028], [9.477, 8.212, 17.694], [3.724, 0.13, 16.314], [7.395, 1.028, 18.158], [9.297, 6.35, 16.692], [4.279, 6.155, 18.597], [0.849, 1.977, 14.439], [9.412, 9.258, 19.564], [9.092, 9.614, 14.234], [0.793, 5.619, 16.472], [8.411, 2.465, 12.25], [4.117, 3.665, 21.827]]}, "run_times": ["melt and quench of 2 cells with the learned potential PET-MAD, 64 runs (180 atoms): 2,372 to 5,645 s each on 4 vCPUs (AMD EPYC, Intel Xeon).", "r²SCAN relaxation, 128 runs (180 atoms): 135 to 1,018 s each on 16 vCPUs (AMD EPYC, Intel Xeon).", "HSE06 single point, 4 runs (180 atoms): 771 to 895 s each on 16 vCPUs (AMD EPYC)."]}